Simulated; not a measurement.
{"formula": "Sr2AlO3F", "space_group": "P4/nmm", "property": "elastic stiffness", "method": {"name": "r²SCAN, from the stresses under strains of about 1% with the atoms relaxed, at 0 K", "program": "dft", "known_error": "In our tests of r²SCAN on semiconductors and insulators without moments, the bulk modulus was typically 6% from the measured one (167 crystals), and the shear modulus 4%, mostly too high (57)."}, "notes": ["The constants are the independent ones, in Voigt's notation, with x along a and y in the plane of a and b.", "The first three moduli are a polycrystal's, as Hill's means of Reuss's and Voigt's bounds, and they give the sound speeds and the Debye temperature. The hydrostatic bulk modulus is a single crystal's, in the limit of zero pressure. The minimum conductivity is Cahill's estimate of what vibrations alone would carry in the same solid fully disordered, at high temperature, and isn't the crystal's.", "An elastically stable crystal can still have unstable vibrations.", "The remaining notes are on the crystal's structure and ground state.", "The gap in r²SCAN is typically 20 to 30% too narrow, by our tests."], "structure": {"origin_choice": 2, "cell": {"a": 3.725, "c": 13.21}, "sites": [["Sr", "2c", 0.25, 0.25, 0.1018], ["Sr", "2c", 0.25, 0.25, 0.3765], ["Al", "2c", 0.25, 0.25, 0.7743], ["O", "2c", 0.25, 0.25, 0.9117], ["O", "4f", 0.75, 0.25, 0.2513], ["F", "2c", 0.25, 0.25, 0.5686]], "relaxed_in": "r²SCAN", "starting_structure": "a calculated one, made by putting other elements into a structure from the Materials Project or the Crystallography Open Database and relaxing it with the learned potential PET-OMat"}, "values": {"bulk_modulus_GPa": 118, "shear_modulus_GPa": 66.5, "young_modulus_GPa": 168, "poisson_ratio": 0.26, "elastically_stable": true, "elastic_constants_GPa": {"C11": 204, "C12": 108, "C13": 64.2, "C33": 186, "C44": 55.4, "C66": 121}, "density_g_per_cm3": 4.88, "hydrostatic_bulk_modulus_GPa": 117, "bulk_modulus_bounds_GPa": [117, 119], "shear_modulus_bounds_GPa": [62.9, 70.2], "universal_anisotropy_index": 0.6, "bulk_over_shear_modulus": 1.77, "young_moduli_along_x_y_z_GPa": [141, 141, 160], "linear_compressibilities_along_x_y_z_per_TPa": [2.44, 2.44, 3.69], "longitudinal_sound_speed_km_per_s": 6.5, "transverse_sound_speed_km_per_s": 3.69, "mean_sound_speed_km_per_s": 4.11, "debye_temperature_K": 519, "minimum_lattice_thermal_conductivity_W_per_m_K": 1.4}, "ground_state": {"method": "r²SCAN", "program": "dft", "energy_above_hull_meV_per_atom": 17, "magnetic_order": "none"}, "run_times": {"this_property": ["r²SCAN relaxation in a fixed cell for the elastic constants (14 atoms, 128 k-points, 5 steps): 3 s on one H100 GPU.", "r²SCAN relaxation in a fixed cell for the elastic constants, 4 runs (14 atoms, 128 k-points): from 5 s (2 steps) to 22 s (4 steps) on 16 vCPUs (AMD EPYC), summing to 57 s.", "Together these used 15 vCPU-minutes and 3 s of an H100."]}}